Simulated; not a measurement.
{"guest": "Zn", "face": "C49-TiSi₂(021)", "about": "Zn in place of Si, from the face inwards. That bears on whether it gathers at the face of a growing film of TiSi2, or is buried in it. The face was cut from the crystal with a = 3.54, b = 13.59, c = 3.57 Å, with Si outermost. By rev-vdW-DF2's static energies this ending would take up more Si even at the film's Si-poor limit, so the real face would probably be partly covered.", "method": "Plane-wave PAW DFT in VASP 6.6.1, with its usual datasets at 450 eV. rev-vdW-DF2 made the structures, from the proposals of the learned potential PET-MAD. RPBE, BEEF-vdW and r²SCAN+rVV10 are single points on those, with all lengths scaled to each one's own lattice. The face is an ideal one, in a small cell with no other defect, and energies are electronic unless they say otherwise. The slab is Ti24Si48, 11.8 Å thick with its lowest 24 atoms held, in a cell of 0.81 nm² by 25.3 Å. Its k-mesh is 2×2 shifted for structures and 4×4 shifted for energies, which are extrapolated from a Gaussian smearing of 0.2 eV, and have a dipole correction. The slab's runs have no spin, and each state was tested for a magnet from one start in rev-vdW-DF2. Against rev-vdW-DF2's, lengths are +0.8% in RPBE, -0.1% in BEEF-vdW, -0.4% in r²SCAN+rVV10. The guest is counted from solid Zn, and the atom that it replaces from solid Si, which needn't be in equilibrium with this compound.", "search": "One Si atom was replaced in each of 4 of its planes, which belong to 2 unlike sublattices. Energies are compared within each. At each site, PET-MAD relaxed 32 starts up to 1.5 Å off the site, and DFT the lowest one or two that stayed within 2.4 Å of it and left the other atoms on theirs. Any structure in which whole planes of the film had slid was set aside, even if lower, since these values are for the unfaulted film. The guest may be lower between the atoms, on top of the face, or where a neighbour has filled the site, none of which is sought here, and nor is any barrier.", "known_errors": ["Our check against measurements, mostly quoted ones, had only lone atoms in pure metals, with no halogen and only two on a lattice site. It added the interstitials' zero-point energies. For the deepest H's energy against the enthalpy of solution in the bulk, in 14 cases (H), rev-vdW-DF2 was off by a mean 0.11 eV (24% of their mean size), and by 21% in the changes between them, which met our mark. The first figure is 42% in RPBE, 52% in BEEF-vdW and 23% in r²SCAN+rVV10. For the face's state against the deepest, beside the enthalpy of segregation, in 15 cases (C, S, Si and H), rev-vdW-DF2 was off by a mean 0.29 eV (23% of their mean size), and by 56% in the changes between them, which missed our mark. The first figure is 25% in RPBE, 25% in BEEF-vdW and 30% in r²SCAN+rVV10. Those on a lattice site were off by 0.70 eV (50%) and 0.75 eV (79%), against measurements that we had marked beforehand as weak.", "In random samples, the differences between a case's states and tops moved by a mean 0.01 eV (1% of their mean size) and at most 0.10 eV, in 174 cases, with two more k-points each way in rev-vdW-DF2. Lone atoms' formation energies then moved by a mean 0.01 eV (1% of their mean size) and at most 0.14 eV, in 171 cases. The Bader charges' grid wasn't tested.", "Our DFT code, a second code with its own datasets, differed on the energies between states and tops by a mean 0.02 eV (1% of their mean size) and at most 0.14 eV, in 122 cases, and in r²SCAN+rVV10 by a mean 0.02 eV (1% of their mean size) and at most 0.15 eV, in 122 cases. It didn't repeat the formation energies.", "On lattice sites, a larger slab moved those differences in rev-vdW-DF2 by a mean 0.11 eV (13% of their mean size) and at most 0.53 eV, in 18 cases, and the formation energies by a mean 0.09 eV (5% of their mean size) and at most 0.59 eV, in 20 cases.", "Between the atoms, a larger slab moved those differences in rev-vdW-DF2 by a mean 0.08 eV (4% of their mean size) and at most 0.37 eV, in 9 cases, and the formation energies by a mean 0.05 eV (4% of their mean size) and at most 0.20 eV, in 9 cases.", "With three times the starts, on the same potential, 1 of 119 states and 1 of 15 tops were new or over 0.05 eV lower."], "sites": [{"site_under_the_outermost_atoms_Å": 0.0, "sublattice": "A", "the_guest_lies": "in the site", "formation_energy_eV": {"rev-vdW-DF2": 0.34, "RPBE": 0.27, "BEEF-vdW": 0.19, "r²SCAN+rVV10": 0.48, "range": "0.29 eV, 91% of their mean size", "signs": "agree"}, "energy_over_that_at_5.4_Å_eV": {"rev-vdW-DF2": -0.25, "RPBE": -0.33, "BEEF-vdW": -0.45, "r²SCAN+rVV10": -0.04, "range": "0.41 eV, 153% of their mean size", "signs": "agree"}, "in_rev-vdW-DF2": {"move_off_the_site_Å": 0.43, "height_over_the_clean_face's_outermost_atoms_Å": 0.39, "nearest_neighbours_Å": {"Si": [2.59], "Ti": [2.75, 2.75, 3.08, 3.08]}, "bader_charge_e": -0.15, "largest_move_of_a_film_atom_Å": 0.13, "it_and_its_neighbours_Å": "Zn 0.00 0.00 0.39; Si -0.03 0.02 -2.20; Ti -0.22 2.32 -1.06; Ti -2.25 -0.62 -1.06; Ti 2.49 0.47 -1.35; Ti 0.44 -2.49 -1.35"}}, {"site_under_the_outermost_atoms_Å": 0.3, "sublattice": "B", "the_guest_lies": "in the site", "formation_energy_eV": {"rev-vdW-DF2": 0.41, "RPBE": 0.35, "BEEF-vdW": 0.33, "r²SCAN+rVV10": 0.48, "range": "0.15 eV, 38% of their mean size", "signs": "agree"}, "energy_over_that_at_5.1_Å_eV": {"rev-vdW-DF2": -0.12, "RPBE": -0.19, "BEEF-vdW": -0.25, "r²SCAN+rVV10": -0.01, "range": "0.24 eV, 168% of their mean size", "signs": "too near zero to tell"}, "in_rev-vdW-DF2": {"move_off_the_site_Å": 0.3, "height_over_the_clean_face's_outermost_atoms_Å": -0.29, "nearest_neighbours_Å": {"Si": [2.56, 2.56, 3.05, 3.05], "Ti": [2.7, 2.7, 2.99]}, "bader_charge_e": -0.07, "largest_move_of_a_film_atom_Å": 0.13, "it_and_its_neighbours_Å": "Zn 0.00 0.00 -0.29; Si 1.86 0.88 -1.80; Si -0.16 -2.05 -1.81; Ti -2.40 -0.60 -1.37; Ti -0.29 2.46 -1.37; Ti 2.37 -1.64 -1.07; Si -0.97 0.67 -3.10; Si -2.50 1.73 0.00"}}, {"site_under_the_outermost_atoms_Å": 5.1, "sublattice": "B", "the_guest_lies": "in the site", "formation_energy_eV": {"rev-vdW-DF2": 0.53, "RPBE": 0.54, "BEEF-vdW": 0.58, "r²SCAN+rVV10": 0.48, "range": "0.10 eV, 19% of their mean size", "signs": "agree"}, "in_rev-vdW-DF2": {"move_off_the_site_Å": 0.03, "height_over_the_clean_face's_outermost_atoms_Å": -5.11, "nearest_neighbours_Å": {"Si": [2.51, 2.51, 2.52, 2.52], "Ti": [2.71, 2.73, 2.74, 2.74]}, "bader_charge_e": -0.19, "largest_move_of_a_film_atom_Å": 0.09, "it_and_its_neighbours_Å": "Zn 0.00 0.00 -5.11; Si -1.66 -0.99 -3.50; Si 0.34 1.90 -3.50; Si 1.72 0.96 -6.68; Si -0.29 -1.95 -6.68; Ti -2.16 1.49 -4.43; Ti -0.75 0.52 -7.68; Ti 2.53 0.46 -4.17; Ti 0.46 -2.53 -4.16"}}, {"site_under_the_outermost_atoms_Å": 5.4, "sublattice": "A", "the_guest_lies": "in the site", "formation_energy_eV": {"rev-vdW-DF2": 0.59, "RPBE": 0.6, "BEEF-vdW": 0.64, "r²SCAN+rVV10": 0.52, "range": "0.12 eV, 20% of their mean size", "signs": "agree"}, "in_rev-vdW-DF2": {"move_off_the_site_Å": 0.18, "height_over_the_clean_face's_outermost_atoms_Å": -5.5, "nearest_neighbours_Å": {"Si": [2.41, 2.44], "Ti": [2.61, 2.61, 2.62, 2.62, 2.92, 2.92]}, "bader_charge_e": -0.42, "largest_move_of_a_film_atom_Å": 0.15, "it_and_its_neighbours_Å": "Zn 0.00 0.00 -5.50; Si 1.87 -1.29 -6.33; Si 0.57 -0.39 -3.17; Ti -2.08 -0.76 -4.12; Ti -0.03 2.22 -4.12; Ti 1.39 1.23 -7.35; Ti -0.66 -1.74 -7.35; Ti 0.69 -2.64 -4.45; Ti 2.71 0.29 -4.45"}}], "doubts": ["Some of these results are doubtful; see the notes after them."], "notes_on_the_results": {"doubts": ["The state at 0.0 Å isn't the lowest that was found. A structure with the guest over 2.4 Å from the site lies 0.27 eV lower, in rev-vdW-DF2 on the structures' mesh, and such structures weren't sought for themselves."]}, "run_times": ["rev-vdW-DF2 single points on a crystal at several volumes in VASP, 3 runs (2 to 6 atoms): 395 to 1,139 s each on 16 vCPUs (AMD EPYC).", "RPBE single points on a crystal at several volumes in VASP, 3 runs (2 to 6 atoms): 23 to 303 s each on 16 vCPUs (AMD EPYC, Intel Xeon).", "BEEF-vdW single points on a crystal at several volumes in VASP, 3 runs (2 to 6 atoms): 263 to 1,017 s each on 16 vCPUs (AMD EPYC, Intel Xeon).", "r²SCAN+rVV10 single points on a crystal at several volumes in VASP, 3 runs (2 to 6 atoms): 166 to 1,072 s each on 16 vCPUs (AMD EPYC).", "a search with the learned potential PET-MAD, 5 runs (72 atoms): 45 to 60 s each on 16 vCPUs (AMD EPYC, Intel Xeon).", "rev-vdW-DF2 relaxation of a slab in VASP, with the learned potential PET-MAD choosing the steps, 7 runs (72 atoms): 470 to 990 s each on 16 vCPUs (AMD EPYC, Intel Xeon).", "rev-vdW-DF2 single point on a slab in VASP, with Bader's charges by critic2, 5 runs (72 atoms): 879 to 1,431 s each on 16 vCPUs (AMD EPYC, Intel Xeon).", "RPBE, BEEF-vdW and r²SCAN+rVV10 single points on a slab in VASP, 5 runs (72 atoms): 3,693 to 7,890 s each on 16 vCPUs (AMD EPYC, Intel Xeon).", "rev-vdW-DF2 test for spin in VASP, 5 runs (72 atoms): 1,034 to 2,627 s each on 16 vCPUs (AMD EPYC, Intel Xeon)."]}